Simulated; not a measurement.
{"formula": "SrCo2As2", "space_group": "I4/mmm", "property": "surface energy and work function", "of": {"face": "(0 0 1)", "termination": "half a plane of Sr, with As at 1.72 Å beneath it as cut"}, "method": {"name": "r²SCAN on a slab", "program": "dft", "known_error": "In our r²SCAN tests on four faces of Fe and Ni, work functions were 0.25 to 1.0 eV too low, and Fe's mean surface energy matched measurement; other magnets' are untested."}, "notes": ["Those differ slightly, which adds to the error of any difference between the runs, and can by itself fail a check.", "The slab was started in the crystal's magnetic order, and no other was tried at the face.", "The surface stress is rough: in our test on one face of a metal, it went from 0.8 to 1.9 N/m with the mesh and the thickness.", "The moments are sizes, for each element's outermost atoms, however deep those lie. Each is within a sphere whose radius is about 0.4 of its atom's shortest bond, so a change in that bond at the face changes the value by that alone.", "The cut leaves half of one plane on each side, and a face that ends in a whole plane can have very different values.", "The cut breaks 25.9 Sr–As (3.23 to 3.30 Å) bonds per nm², for the two new faces together.", "The slab is bare and stoichiometric. A learned potential (PET-OMat) chose its cut and starting positions, from which r²SCAN relaxed it. A reconstruction may have been missed, and no other thickness was tried.", "The remaining notes are on the crystal's structure and ground state.", "r²SCAN can give a metal moments that are too large, or that the real one lacks, and can choose the wrong order."], "caution": "The crystal's structure or ground state is in some doubt; see the notes after the results.", "values": {"surface_energy_J_per_m2": 0.8, "work_function_eV": 1.61, "tensile_surface_stress_averaged_over_directions_N_per_m": 0.8, "outer_atoms_move_out_from_slab_middle_A": {"Sr": -0.42}, "moment_within_spheres_of_topmost_atoms_μB": {"Co": 1.15}, "their_moment_within_spheres_in_the_crystal_μB": {"Co": 1.07}}, "structure": {"cell": {"a": 3.934, "c": 11.779}, "sites": [["Sr", "2a", 0, 0, 0], ["Co", "4d", 0, 0.5, 0.25], ["As", "4e", 0, 0, 0.3543]], "relaxed_in": "r²SCAN", "starting_structure": "a calculated one from the Materials Project", "slab": {"atoms": 20, "thickness_A": 11.8, "surface_cell": {"a": 5.64, "b": 5.48, "gamma": 90.0}}}, "ground_state": {"method": "r²SCAN", "program": "dft", "energy_above_hull_meV_per_atom": 0, "magnetic_order": "antiferromagnetic"}, "notes_on_the_results": {"notes": ["The remaining notes are on the crystal's structure and ground state.", "In its magnetic order, a distortion strains the crystal by up to 1.5%, which is averaged out in the structure that is given."]}, "run_times": {"this_property": ["The learned potential PET-OMat, first guess at the structure, which DFT may not use (10 atoms): 10 s on 4 vCPUs (AMD EPYC).", "The learned potential PET-OMat, screening and relaxations of candidate slabs, 3 runs (at most 96 atoms): from 45 s (1 face) to 3.5 min (12 faces) on 16 vCPUs (AMD EPYC), summing to 5.3 min.", "r²SCAN relaxation in a fixed cell, 3 runs (spin-polarised, cell with vacuum): from 59 s (20 atoms, 49 k-points, 4 steps) to 5.9 min (40 atoms, 25 k-points, 7 steps) on 16 vCPUs, summing to 9.4 min.", "r²SCAN single point (20 atoms, 100 k-points, spin-polarised, cell with vacuum): 3.4 min on 16 vCPUs (AMD EPYC).", "r²SCAN single point, 5 runs (spin-polarised): from 47 s (10 atoms, 1,200 k-points) to 3.8 min (40 atoms, 49 k-points, cell with vacuum) on 16 vCPUs (AMD EPYC), summing to 9.1 min.", "r²SCAN relaxation in a fixed cell, unfinished (60 atoms, 20 k-points, spin-polarised, cell with vacuum): 6.7 h on 16 vCPUs (AMD EPYC).", "Together these used 115 vCPU-hours.", "These runs were for 4 cuts of its faces together."]}}